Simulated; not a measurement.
{"formula": "Ba2CaSi4B2O14", "space_group": "I-42m", "property": "electric field gradients and quadrupole couplings", "method": {"name": "r²SCAN", "program": "dft", "known_error": "In our tests on 74 crystals, 83 quadrupole couplings of various elements lay typically 10% from the measured ones, and within 25% four times in five, though small ones can be far off."}, "notes": ["The gradients are for atoms at rest. Vzz is the tensor's principal value of largest size. A coupling is the size of eQVzz/h, for the isotope's tabulated quadrupole moment Q (Stone, IAEA, INDC(NDS)-0833, 2021). A site's number counts its element's sites in the structure's order.", "The remaining notes are on the crystal's structure and ground state.", "The gap in r²SCAN is typically 20 to 30% too narrow, by our tests."], "structure": {"cell": {"a": 10.947, "c": 10.296}, "sites": [["Ba", "8i", 0.2048, 0.2048, 0.4991], ["Ca", "4e", 0, 0, 0.2553], ["Si", "16j", 0.0146, 0.2987, 0.7636], ["B", "8f", 0.167, 0, 0], ["O", "8i", 0.0937, 0.0937, 0.0664], ["O", "16j", 0.0029, 0.1969, 0.3455], ["O", "16j", 0.0604, 0.2462, 0.9023], ["O", "16j", 0.1107, 0.3765, 0.2116]], "relaxed_in": "r²SCAN", "starting_structure": "a measured one from the Crystallography Open Database"}, "values": {"sites": {"Ba": {"Vzz_1e21_V_per_m2": -9.19, "asymmetry": 0.49, "isotope": "137Ba", "quadrupole_coupling_size_MHz": 52.5, "highest_NQR_line_MHz": 27.3}, "Ca": {"Vzz_1e21_V_per_m2": -3.4, "asymmetry": 0.1, "isotope": "43Ca", "quadrupole_coupling_size_MHz": 3.36, "highest_NQR_line_MHz": 0.719}, "Si": {"Vzz_1e21_V_per_m2": -2.92, "asymmetry": 0.66}, "B": {"Vzz_1e21_V_per_m2": 0.33, "asymmetry": 0.61, "Vzz_axis": "at 87° to its shortest bond (to O)", "isotope": "11B", "quadrupole_coupling_size_MHz": 0.323, "highest_NQR_line_MHz": 0.171}, "O1": {"Vzz_1e21_V_per_m2": 9.06, "asymmetry": 0.59, "isotope": "17O", "quadrupole_coupling_size_MHz": 5.61, "highest_NQR_line_MHz": 1.59}, "O2": {"Vzz_1e21_V_per_m2": 4.16, "asymmetry": 0.2, "isotope": "17O", "quadrupole_coupling_size_MHz": 2.57, "highest_NQR_line_MHz": 0.765}, "O3": {"Vzz_1e21_V_per_m2": 8.83, "asymmetry": 0.46, "isotope": "17O", "quadrupole_coupling_size_MHz": 5.47, "highest_NQR_line_MHz": 1.58}, "O4": {"Vzz_1e21_V_per_m2": 8.08, "asymmetry": 0.27, "isotope": "17O", "quadrupole_coupling_size_MHz": 5.0, "highest_NQR_line_MHz": 1.48}}}, "ground_state": {"method": "r²SCAN", "program": "dft", "energy_above_hull_meV_per_atom": 0, "magnetic_order": "none"}, "notes_on_the_results": {"notes": ["By Löwdin's projections, B's p orbital along the axis of Vzz holds 0.58 electrons, and the two across it 0.60 each on average. These counts move charge from anions to cations, so they compare only between sites with like neighbours, and to about 0.03 electron. In our tests an imbalance of under 0.2 electron followed the gradient poorly."]}, "run_times": {"this_property": ["r²SCAN single point with electric field gradients (46 atoms, 4×4×4 k-mesh): 16 s on 16 vCPUs (AMD EPYC).", "r²SCAN single point (46 atoms, 4×4×4 k-mesh): 25 s on 16 vCPUs (AMD EPYC).", "Together these used 11 vCPU-minutes."]}}